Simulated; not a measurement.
{"formula": "Ba8Bi10O27", "space_group": "R-3", "property": "electric field gradients and quadrupole couplings", "method": {"name": "r²SCAN", "program": "dft", "known_error": "In our tests on 74 crystals, 83 quadrupole couplings of various elements lay typically 10% from the measured ones, and within 25% four times in five, though small ones can be far off."}, "notes": ["The gradients are for atoms at rest. Vzz is the tensor's principal value of largest size. A coupling is the size of eQVzz/h, for the isotope's tabulated quadrupole moment Q (Stone, IAEA, INDC(NDS)-0833, 2021, and for Bi arXiv:2503.19488). A site's number counts its element's sites in the structure's order. The gradients are calculated with harder PAW data than usual, which can change the gradients at elements other than Bi by about a tenth.", "Spin–orbit coupling is left out, which can move the gradients at and beside Bi. In our tests it moved some heavy elements' by next to nothing, and Bi's in Bi₂Se₃ by over half."], "caution": "Some of these results are doubtful; see the notes after them.", "values": {"sites": {"Ba1": {"Vzz_1e21_V_per_m2": 10.4, "asymmetry": 0.0, "isotope": "137Ba", "quadrupole_coupling_size_MHz": 59.6, "highest_NQR_line_MHz": 29.8}, "Ba2": {"Vzz_1e21_V_per_m2": -8.12, "asymmetry": 0.51, "isotope": "137Ba", "quadrupole_coupling_size_MHz": 46.3, "highest_NQR_line_MHz": 24.1}, "Bi1": {"Vzz_1e21_V_per_m2": -2.86, "asymmetry": 0.0, "Vzz_axis": "along c", "isotope": "209Bi", "quadrupole_coupling_size_MHz": 29.2, "highest_NQR_line_MHz": 4.87}, "Bi2": {"Vzz_1e21_V_per_m2": -23.9, "asymmetry": 0.0, "Vzz_axis": "along c", "isotope": "209Bi", "quadrupole_coupling_size_MHz": 244, "highest_NQR_line_MHz": 40.7}, "Bi3": {"Vzz_1e21_V_per_m2": -10.6, "asymmetry": 0.0, "Vzz_axis": "along c", "isotope": "209Bi", "quadrupole_coupling_size_MHz": 108, "highest_NQR_line_MHz": 18.0}, "Bi4": {"Vzz_1e21_V_per_m2": -4.34, "asymmetry": 0.85, "Vzz_axis": "towards a neighbouring O", "isotope": "209Bi", "quadrupole_coupling_size_MHz": 44.3, "highest_NQR_line_MHz": 6.93}, "O1": {"Vzz_1e21_V_per_m2": 12.3, "asymmetry": 0.05, "isotope": "17O", "quadrupole_coupling_size_MHz": 7.64, "highest_NQR_line_MHz": 2.29}, "O2": {"Vzz_1e21_V_per_m2": -6.49, "asymmetry": 0.87, "isotope": "17O", "quadrupole_coupling_size_MHz": 4.01, "highest_NQR_line_MHz": 1.09}, "O3": {"Vzz_1e21_V_per_m2": 9.53, "asymmetry": 0.22, "isotope": "17O", "quadrupole_coupling_size_MHz": 5.9, "highest_NQR_line_MHz": 1.75}, "O4": {"Vzz_1e21_V_per_m2": 11.0, "asymmetry": 0.11, "isotope": "17O", "quadrupole_coupling_size_MHz": 6.79, "highest_NQR_line_MHz": 2.03}, "O5": {"Vzz_1e21_V_per_m2": 12.0, "asymmetry": 0.05, "isotope": "17O", "quadrupole_coupling_size_MHz": 7.43, "highest_NQR_line_MHz": 2.23}}}, "structure": {"cell": {"a": 10.747, "c": 22.489}, "sites": [["Ba", "6c", 0, 0, 0.1622], ["Ba", "18f", 0.0036, 0.341, 0.6074], ["Bi", "3a", 0, 0, 0], ["Bi", "3b", 0, 0, 0.5], ["Bi", "6c", 0, 0, 0.3418], ["Bi", "18f", 0.0006, 0.3311, 0.4443], ["O", "9d", 0.5, 0, 0.5], ["O", "18f", 0.0444, 0.8784, 0.5863], ["O", "18f", 0.0126, 0.8136, 0.2928], ["O", "18f", -0.0266, 0.4957, 0.1577], ["O", "18f", 0.0178, 0.1701, 0.0565]], "relaxed_in": "r²SCAN", "starting_structure": "a calculated one from the Materials Project"}, "ground_state": {"method": "r²SCAN", "program": "dft", "energy_above_hull_meV_per_atom": 78, "magnetic_order": "none"}, "notes_on_the_results": {"notes": ["By Löwdin's projections, Bi2's p orbital along the axis of Vzz holds 0.55 electrons, and the two across it 0.49 each on average; Bi3's p orbital along the axis of Vzz holds 0.57 electrons, and the two across it 0.54 each on average; Bi4's p orbital along the axis of Vzz holds 0.57 electrons, and the two across it 0.56 each on average. These counts move charge from anions to cations, so they compare only between sites with like neighbours, and to about 0.03 electron. In our tests an imbalance of under 0.2 electron followed the gradient poorly.", "At Ba1, Ba2, O1, O2, O3, O4 and O5, a coarser mesh of k-points may change the gradient by up to a quarter, or by 0.04 × 10²¹ V/m² where it is small.", "Where the asymmetry is near 1, Vzz's sign and axis say little.", "The remaining notes are on the crystal's structure and ground state.", "The crystal's relaxation moved far from the starting structure.", "The ground state's bands, in r²SCAN, touch or overlap only slightly, and that functional can close a real gap."]}, "run_times": {"this_property": ["r²SCAN single point with electric field gradients, 2 runs (45 atoms, 800 eV cutoff): 73 s (80 k-points) and 1.8 min (162 k-points) on 16 vCPUs (AMD EPYC).", "r²SCAN single point (45 atoms, 5×5×5 k-mesh): 43 s on 16 vCPUs (AMD EPYC).", "Together these used 60 vCPU-minutes."]}}